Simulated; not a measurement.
{"step": "SiH3Cl* → SiH2Cl* + H*", "covered_by": "tmm*, 2 in the cell, or 2.1 a nm²", "abbreviations": {"tmm": "trimethylenemethane, C4H6"}, "face": "CsCl-type RuSi(110)", "about": "Part of a network of reactions for the thermal atomic layer deposition of RuSi on itself. The slab was cut from the crystal at rev-vdW-DF2's lattice (a = 2.931 Å), and is 6.3 Å thick, with its lowest 50% of atoms held and Ru and Si outermost. In rev-vdW-DF2 it had the lowest surface energy of 8 endings of 5 low-index faces that aren't polar, each in its smallest cell, at chemical potentials midway between those of the film's equilibria with its two neighbouring solids. In rev-vdW-DF2's tests of this slab with Cl, CO and an adatom, a finer k-mesh than the energies' moved an energy of adsorption by up to 0.03 eV (1.5%), a wider cell (where the site was the same) by 0.02 eV (1.1%), and more held layers by 0.04 eV (2.2%), where the percentages are of those energies' mean size. The film is taken to be this form of the crystal, though it may grow in another, or be amorphous.", "method": "Plane-wave PAW DFT in our DFT code. rev-vdW-DF2 made the structures and vibrations, from starts that learned potentials proposed, and r²SCAN+rVV10, optB88-vdW and RPBE are single points on those structures. optB88-vdW is close kin to rev-vdW-DF2, so their agreement shows little. RPBE has no dispersion, so it binds large fragments too weakly, to the slab and to each other. A star marks what is adsorbed. Energies are electronic, with no zero-point energy unless they say so. PET-MAD ran with D3 dispersion. The slab is Ru32Si32, with its lowest 32 atoms held, in a cell of 0.97 nm² by 22.5 Å, with a dipole correction. Its k-mesh is 2×2 shifted for structures and 3×3 for energies, which are extrapolated from a Gaussian smearing of 0.2 eV. Each energy had a search for lower electronic states. rev-vdW-DF2's also tested for a magnet, and the other methods have spin only where it found one. In a bond or a structure the slab's atoms are marked (s) and the layer's (l), and z is from the slab's highest atom under the layer alone. Atoms count as bonded within 1.22 times the sum of their covalent radii plus 0.1 Å, and hollows of different stacking aren't told apart. Wavenumbers are with the slab held still, so by the reduced mass the stretch of a bond to one of its atoms is too low, by up to about half where that atom is much the lighter. The layer is held still too, so the stretch of a heavy atom's bond to one of its light atoms can be several times too low. The layer's copies are spectators, and whatever the equation names is added to them. Every structure has that same count, which stay whole on the slab but are arranged anew, and its energy is taken against the layer alone, as its own search arranged it, which needn't be the lowest way. What is added can squeeze the spectators into the rest of a small cell, which can cost more than on a wide face at this coverage. Only a metal atom that is added, bare or in a complex, may bond to spectators, and not if one of its ligands is their like. Any other bond to one counts as another species, and so as another step. Whether such a layer would form, or last at a process's temperature, isn't tested here. Each reactant and product is at its lowest found, in a cell of its own with the whole layer. But SiH3Cl* was sought by landing the free molecule, so a lower form may lie behind a barrier. A path may pass through such a form, and the values still count from the given one.", "the_layer_alone_in_rev-vdW-DF2": {"copies_by_their_bonds": {"C to 1 Ru (×2); C to 1 Si": 2}}, "search": "The learned potential PET-MAD began 18 scans and 40 guesses with the bonds half made, tried tops in 32 further arrangements of the spectators, and refined the lowest. DFT tried 3 of its lowest paths, and a lower one may exist. Moves between sites, of the spectators too, are taken to be faster than the step.", "known_errors": ["Against 15 barriers of small molecules on Ru, Rh, Ir and NiAl, derived from measurements (three are those of functionals that match molecular beams, one of them RPBE), the mean absolute error was 0.41 eV (46% of the mean size) in rev-vdW-DF2, 0.50 (55%) in r²SCAN+rVV10, 0.35 (39%) in optB88-vdW and 0.16 (18%) in RPBE. On average rev-vdW-DF2 put the 7 from the gas 0.56 eV (77%) too low, the 5 splittings on the surface 0.29 eV (31%) too low and the 3 recombinations 0.28 eV (22%) too high. In rev-vdW-DF2, 29 differences between them of over 0.2 eV (0.87 on average) were 58% off, and 86% had the right sign. So rev-vdW-DF2 missed our pass mark (0.2 eV and 25%, with differences under 50% off and 85% right in sign). RPBE met it. Trends between faces are barely tested. No measured case had a halogen, a precursor or a large ligand, or was on Mo or a silicide.", "That check is of clean faces. Among spectators only two values were checked, water's binding among O on Ru and CO's barrier to burning among O on Rh (with 0.44 of a layer, against the measured 0.5), and the mean absolute error was 0.18 eV (20% of the mean size) in rev-vdW-DF2, 0.33 (37%) in r²SCAN+rVV10, 0.18 (21%) in optB88-vdW and 0.27 (30%) in RPBE. These are too few for a pass.", "A lower arrangement may exist. A fragment that is no step's reactant has seldom had such a start.", "Of 161 random states and tops on covered faces, a search twice as long from another seed found one lower by over 0.1 eV for 29 (18%), by 1.12 eV at most, and only a higher one for 25. It found one for 1 of the 2 that had none.", "In 14 random cases with no spin in the narrower cells, VASP's r²SCAN+rVV10 gave the saddles' heights over their two ends within 0.008 eV of this program's on average (1.0% of their mean size), and 0.04 eV at worst."], "outcome": "The top is a saddle that was converged on DFT's forces, with a negative curvature along its mode. DFT relaxations from its two sides gave the structures before and after it. Those could stop at 0.05 eV/Å, so either may be a shelf and no true minimum.", "top_above_the_reactants_eV": {"covered": {"rev-vdW-DF2": 0.3, "r²SCAN+rVV10": 0.38, "optB88-vdW": 0.27, "RPBE": 0.33, "range": "0.11 eV, 34% of their mean size (0.11 eV without RPBE)"}}, "top_above_the_free_molecule_eV": {"covered": {"rev-vdW-DF2": -1.45, "r²SCAN+rVV10": -1.55, "optB88-vdW": -1.32, "RPBE": -0.51, "range": "1.04 eV, 86% of their mean size (0.23 eV without RPBE)", "signs": "agree"}, "clean": {"rev-vdW-DF2": -1.35, "r²SCAN+rVV10": -1.47, "optB88-vdW": -1.16, "RPBE": -0.55}}, "top_above_the_products_eV": {"covered": {"rev-vdW-DF2": 0.47, "r²SCAN+rVV10": 0.58, "optB88-vdW": 0.46, "RPBE": 0.48, "range": "0.12 eV, 24% of their mean size (0.12 eV without RPBE)"}, "clean": {"rev-vdW-DF2": 0.34, "r²SCAN+rVV10": 0.39, "optB88-vdW": 0.37, "RPBE": 0.37}}, "reaction_energy_eV": {"covered": {"rev-vdW-DF2": -0.17, "r²SCAN+rVV10": -0.19, "optB88-vdW": -0.19, "RPBE": -0.15, "range": "0.04 eV, 23% of their mean size (0.02 eV without RPBE)", "signs": "agree"}}, "rise_of_the_top_from_the_clean_face_eV": {"rev-vdW-DF2": -0.1, "r²SCAN+rVV10": -0.07, "optB88-vdW": -0.16, "RPBE": 0.04, "range": "0.20 eV, of values near zero (0.09 eV without RPBE)", "signs": "differ, but only by RPBE's"}, "entrance": "PET-MAD pressed the molecule through the layer onto the slab and lifted it off in several ways, and DFT relaxed only the highest point of the lowest one or two, with the height of its centre held and springs that keep its bonds from stretching far, which can raise it. A point whose layer then moved by over 0.8 Å is passed over, so the easiest way in may be lower. It lay 4.1 Å from the slab, and at -0.26 eV against the free molecule in rev-vdW-DF2. So no clear barrier over the gas was seen, but the potential may hide one further in. The layer moved by up to 0.5 Å in that relaxation, so a point further in may lie higher.", "rates": {"about": "By transition-state theory, at kT/h over the highest in free energy of the top and the two sides, with no tunnelling, diffusion or count of equivalent paths. Where two fragments meet, a constant is per site, and is to be multiplied by both coverages. The adsorbate's atoms vibrate harmonically on a rigid slab, with imaginary modes and those under 50 cm⁻¹ raised to that, which understates the entropy of what is loosely bound. They leave out the layer's own vibrations and the entropy of its arrangements.", "°C": [200, 300, 400], "forward": {"rev-vdW-DF2_zero_point_change_to_the_top_eV": -0.06, "rev-vdW-DF2_prefactor_over_the_top_at_300_°C_per_s": "1.3e+13", "log10_rate_constant_per_s": {"rev-vdW-DF2": [10.5, 11.0, 11.4], "r²SCAN+rVV10": [9.6, 10.3, 10.7], "optB88-vdW": [10.8, 11.3, 11.6], "RPBE": [10.2, 10.7, 11.1], "range": [1.2, 1.0, 0.9], "range_without_RPBE": [1.2, 1.0, 0.9]}}, "backward": {"rev-vdW-DF2_zero_point_change_to_the_top_eV": -0.05, "rev-vdW-DF2_prefactor_over_the_top_at_300_°C_per_s": "7.7e+12", "log10_rate_constant_per_s": {"rev-vdW-DF2": [8.3, 9.1, 9.7], "r²SCAN+rVV10": [7.2, 8.2, 9.0], "optB88-vdW": [8.5, 9.3, 9.8], "RPBE": [8.2, 9.0, 9.6], "range": [1.3, 1.1, 0.8], "range_without_RPBE": [1.3, 1.1, 0.8]}}, "from_the_gas": {"about": "Of an ideal gas that is trapped at every collision, and then either leaves or takes this step, on 15 sites a nm². It assumes a free way to where the path begins, which may be a ready hole in the layer, so the real chance may be orders of magnitude lower.", "collisions_per_site_and_s_at_10_Pa": [9900.0, 9000.0, 8300.0], "log10_chance_per_collision_if_the_way_in_is_free": {"rev-vdW-DF2": [0.0, 0.0, 0.0], "r²SCAN+rVV10": [0.0, 0.0, 0.0], "optB88-vdW": [0.0, 0.0, 0.0], "RPBE": [0.0, 0.0, -0.1], "range": [0.0, 0.0, 0.1], "range_without_RPBE": [0.0, 0.0, 0.0]}}}, "in_rev-vdW-DF2": {"apart": {"SiH3Cl*": "Si to 2 Ru and 1 Si; H to 1 Ru (×2)", "H*": "H to 1 Ru", "SiH2Cl*": "Si to 2 Ru and 1 Si; H to 1 Ru"}, "along_the_path": {"before": {"eV_against_the_top_on_the_structures_mesh": -0.28, "parting_Si1–H3_Å": 1.89, "bonded": "Si to 2 Ru and 1 Si; H to 1 Ru (×2)"}, "top": {"eV_against_the_top_on_the_structures_mesh": 0.0, "parting_Si1–H3_Å": 3.29, "bonded": "Si to 2 Ru and 1 Si; H to 1 Ru (×2)"}, "after": {"eV_against_the_top_on_the_structures_mesh": -0.26, "parting_Si1–H3_Å": 4.12, "bonded": "Si to 2 Ru and 1 Si; H to 1 Ru (×2)"}}, "at_the_top": {"bonds_to_the_slab_Å": {"Si1–Ru(s)": [2.36, 2.47], "Si1–Si(s)": [2.83], "H2–Ru(s)": [1.7], "H3–Ru(s)": [1.7]}, "own_bonds_Å": {"Si1–H2": 1.79, "Si1–H4": 1.5, "Si1–Cl5": 2.12}, "bader_charge_e": -0.15, "bader_charges_e": {"Si1": 1.78, "H2": -0.38, "H3": -0.17, "H4": -0.65, "Cl5": -0.74}, "work_function_eV": {"the_layer_alone": 4.26, "with_it": 4.52}, "wavenumbers_cm-1": "494i 68 99 141 213 288 294 383 476 622 832 878 1545 1687 2120", "to_the_nearest_spectators_Å": ["H4–H(l) 2.04", "Cl5–H(l) 2.56"], "structure_Å": "Si1 0.00 0.00 1.67; H2 -0.89 -1.53 1.46; H3 2.06 2.45 0.93; H4 -1.05 0.66 2.51; Cl5 1.19 -0.69 3.28; Si(s) -1.56 1.07 -0.43; Ru(s) -0.71 -1.43 -0.22; Ru(s) 0.92 0.97 -0.28; Ru(s) 2.61 3.28 -0.45; H(l) -3.07 0.65 2.24; H(l) 3.53 -0.88 2.26"}}, "doubts": ["Some of these results are doubtful; see the notes after them."], "notes_on_the_results": {"doubts": ["On PET-MAD 15 of 56 starts of SiH3Cl* broke up, so it may split where it reaches the slab, as most of those starts put it in a ready hole in the layer. Its state is only the lowest that stayed whole."]}, "run_times": ["a search for a fragment's layers with the learned potential PET-MAD (124 atoms): 1,858 s on 16 vCPUs (AMD EPYC).", "anneals by molecular dynamics, and relaxations with a learned potential, and not DFT (84 atoms): 142 s on one shared H100.", "relaxations with a learned potential, and not DFT (84 atoms): 1 s on one shared H100.", "rev-vdW-DF2 relaxation of a slab in our DFT code, 5 runs (84 atoms): 49 to 119 s each on 16 vCPUs (AMD EPYC).", "rev-vdW-DF2 single point on a slab in our DFT code, with a search for lower electronic states, 4 runs (84 to 89 atoms): 29 to 499 s each on 16 vCPUs (AMD EPYC, Intel Xeon).", "a search for a fragment's poses with the learned potential PET-MAD (69 atoms): 256 s on 16 vCPUs (AMD EPYC).", "a search for a step's saddles with the learned potential PET-MAD, 2 runs (69 to 89 atoms): 638 to 1,618 s each on 16 vCPUs (AMD EPYC).", "a search for a fragment's poses among spectators with the learned potential PET-MAD (89 atoms): 690 s on 16 vCPUs (Intel Xeon).", "rev-vdW-DF2 search for a saddle and its ends in our DFT code, with the learned potential PET-MAD choosing the steps (89 atoms): 561 s on 16 vCPUs (AMD EPYC).", "r²SCAN+rVV10 single point on a slab in our DFT code, with a search for lower electronic states, 2 runs (84 to 89 atoms): 74 to 273 s each on 16 vCPUs (AMD EPYC, Intel Xeon).", "optB88-vdW single point on a slab in our DFT code, with a search for lower electronic states, 2 runs (84 to 89 atoms): 29 to 38 s each on 16 vCPUs (AMD EPYC).", "RPBE single point on a slab in our DFT code, with a search for lower electronic states, 2 runs (84 to 89 atoms): 22 to 23 s each on 16 vCPUs (AMD EPYC).", "rev-vdW-DF2 force constants of an adsorbate by finite differences in our DFT code (89 atoms): 472 s on 16 vCPUs (Intel Xeon)."]}